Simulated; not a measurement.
{"formula": "Ge", "space_group": "Fd-3m", "property": "a dopant's or impurity's charge states, levels and formation energy", "of": {"defect": "interstitial Na"}, "series": ["Guests between the atoms in Ge (Fd-3m)", "Na between the atoms in different crystals"], "results": {"r²SCAN": {"method": {"name": "r²SCAN supercell at one k-point, searched from several starting structures in PBEsol, corrected for its size, and set against HSE06's band edges, with the energies of the states that are stable or nearly so from a larger supercell of 128 atoms at four k-points", "program": "VASP 6.6.1 for the supercells and the alignment of the band edges, and our DFT code for the host's permittivities, gap in HSE06 and competing phases, with our own scripts for the search, the relaxations and the size correction", "known_error": "As it's run here, against 10 measured levels of interstitials (all in Si or Ge), this method was 0.08 eV off on average, or 7% of the gap (18% at worst), where guessing mid-gap is 27% off. Any that it didn't find in the gap (2) count as at its edge. That passed our mark. For impurities of all sorts it missed our pass mark in Ge, since it lacked over a fifth of the levels and it often mistook the change from one guest to another: 29 levels were 24% of the gap off on average, and mostly too high. The tests of the method as it's run here weren't blind: the calculation, and our rules for which values count, were refined after results on those cases had been seen, though nothing was fitted to them. Formation energies were checked only for 8 interstitial 3d metals in Si, and were 0.43 eV (16%) from measured ones on average, and mostly too low.", "formation_energies": "They are VASP's, all raised by 0.03 eV, which is our DFT code's difference from it on single points at a charge of +1, each with its own elements. That is because VASP's PAW files here are lighter."}, "values": {"host_band_gap_in_HSE06_eV": 0.76, "stable_charges": [1, 0], "transition_levels": [{"charges": "+1/0", "rests_on": "a hydrogen-like model with r²SCAN's band mass", "above_valence_band_eV": 0.76, "below_conduction_band_eV": 0.0, "kind": "shallow donor"}], "formation_energy_with_fermi_level_at_valence_band_top_eV": {"+1": 1.09, "0": 1.84}, "formation_energy_with_fermi_level_in_mid_gap_eV": 1.47, "growth_for_these_energies": {"favours_the_defect": "most", "chemical_potentials_from_elements_at_0_K_eV": {"Na": -0.42}, "in_equilibrium_with": ["solid NaGe from the Materials Project"]}}, "bader_charges": {"method": "Bader's partition of r²SCAN's density in our DFT code, on VASP's structures and spins, in units of e. They are usually much smaller than formal charges.", "by_the_cell's_charge": {"+1": {"guest": 0.79, "nearest_neighbours": [{"element": "Ge", "count": 10, "mean_charge": -0.08, "in_the_perfect_crystal": 0.0}]}}}, "second_code": {"method": "Our DFT code repeated the stable states in r²SCAN as single points on VASP's structures and spins, with its own PAW files and its own energies of the elements. It then searched each for a lower electronic state, with the spin free and the atoms held. The structures, the band edges, any change in a larger supercell and any hydrogen-like estimate are taken from the first calculation, so those aren't checked.", "formation_energy_from_the_elements_in_mid_gap": {"VASP_eV": 1.02, "dft_eV": 1.04, "difference_as_percent": 2.6}, "search_by_charge": {"+1": "It found no state more than 0.05 eV lower."}}}, "HSE06": {"method": {"name": "HSE06 supercell at one k-point, with the atoms relaxed from where r²SCAN left them after a search in PBEsol, and corrected for its size, with r²SCAN's changes of energy in a larger supercell of 128 atoms at four k-points", "program": "Our DFT code, after the semilocal runs in VASP 6.6.1, with our own scripts for the search, the relaxations and the size correction", "known_error": "As it's run here, against 9 measured levels of interstitials (all in Si or Ge), this method was 0.13 eV off on average, or 12% of the gap (28% at worst), where guessing mid-gap is 26% off. Any that it didn't find in the gap (2) count as at its edge. That missed our pass mark, since it lacked over a fifth of the levels. It gave no value for 1 more. For impurities of all sorts it missed our pass mark in Ge, since it lacked over a fifth of the levels and it often mistook the change from one guest to another: 30 levels were 24% of the gap off on average, and mostly too high. The tests of the method as it's run here weren't blind: the calculation, and our rules for which values count, were refined after results on those cases had been seen, though nothing was fitted to them."}, "values": {"host_band_gap_eV": 0.76, "stable_charges": [1, 0], "transition_levels": [{"charges": "+1/0", "rests_on": "a hydrogen-like model with r²SCAN's band mass", "above_valence_band_eV": 0.76, "below_conduction_band_eV": 0.0, "kind": "shallow donor"}]}}, "DD-RSH-CAM": {"method": {"name": "DD-RSH-CAM supercell at one k-point, with the atoms relaxed from where r²SCAN left them after a search in PBEsol, and corrected for its size, with r²SCAN's changes of energy in a larger supercell of 128 atoms at four k-points", "program": "Our DFT code, after the semilocal runs in VASP 6.6.1, with our own scripts for the search, the relaxations and the size correction", "known_error": "As it's run here, against 9 measured levels of interstitials (all in Si or Ge), this method was 0.23 eV off on average, or 20% of the gap (54% at worst), and mostly too high, where guessing mid-gap is 26% off. Any that it didn't find in the gap (2) count as at its edge. That missed our pass mark, since it lacked over a fifth of the levels. It gave no value for 1 more. For impurities of all sorts it missed our pass mark in Ge, since it lacked over a fifth of the levels and it often mistook the change from one guest to another: 30 levels were 23% of the gap off on average, and mostly too high. The tests of the method as it's run here weren't blind: the calculation, and our rules for which values count, were refined after results on those cases had been seen, though nothing was fitted to them."}, "values": {"host_band_gap_eV": 0.71, "stable_charges": [1, 0], "transition_levels": [{"charges": "+1/0", "rests_on": "a hydrogen-like model with r²SCAN's band mass", "above_valence_band_eV": 0.71, "below_conduction_band_eV": 0.0, "kind": "shallow donor"}]}}}, "agreement": "The functionals r²SCAN, HSE06 and DD-RSH-CAM agree that this defect can turn positive (a donor level), and that it is stable at a charge of +1 and 0. A level counts here however deep it is, and needn't dope the crystal. The one level that can be compared is (+1/0): r²SCAN, HSE06 and DD-RSH-CAM make it shallow by the same hydrogen-like model, and differ by under 1% of the gap. These results aren't independent: the hybrids start from r²SCAN's structures and spins, or from each other's, and try no other charge, and r²SCAN takes HSE06's band edges.", "formation_energy_from_the_elements_in_mid_gap": {"about": "The guest comes from its element at 0 K, and any atom that it replaces returns to its own, so no compound limits their chemical potentials. The Fermi level is in the middle of HSE06's gap, and each method has its own lowest charge there. The elements have r²SCAN's structures and magnetic orders in each method, but for weak moments and moves worth under 0.05 eV, and any change that r²SCAN found in a larger supercell is added in each. Unless it's noted otherwise, the r²SCAN and rev-vdW-DF2 values are VASP's, shifted by our DFT code's difference from it on single points in r²SCAN. The HSE06 value comes from the same code and supercells as its levels, with no dispersion forces. The rev-vdW-DF2 value comes from single points in VASP on r²SCAN's structures and spins, at each charge within 0.5 eV of the lowest in r²SCAN. HSE06's and rev-vdW-DF2's formation energies haven't been checked against measurements.", "r²SCAN": {"program": "VASP, shifted towards our DFT code", "charge": 1, "energy_eV": 1.04}, "HSE06": {"program": "our DFT code", "charge": 1, "energy_eV": 1.2, "by_charge_with_fermi_level_at_valence_band_top_eV": {"+1": 0.82}}, "rev-vdW-DF2": {"program": "VASP, shifted towards our DFT code", "charge": 1, "energy_eV": 1.18}, "agreement": {"on_the_sign": "they agree", "spread_eV": 0.16, "spread_as_percent_of_the_mean_size": 14}}, "explaining_quantities": {"about": "These are for the first supercell, and the charges that came out stable, except those whose energy is only an estimate. Each functional relaxes from the last one's structure, and stops once it's predicted to gain under 8 meV more (16 in r²SCAN, after its first step), so distances may be a few hundredths of an Å off its own minimum, or still the last one's. One k-point can split bonds that should be equal, by as much as 6% for a soft centre in a narrow gap, and so a splitting of that size doesn't show a real distortion. A guest's move off its site may be false too. Orbitals are Kohn–Sham ones at the supercell's one k-point, which misses the band edges, and count from that functional's own valence-band top with no correction for the cell's charge, so they aren't transition levels. The nearest atoms needn't all be bonded.", "host_band_edges_on_r²SCAN's_structure_with_the_mean_potentials_aligned": {"r²SCAN": {"valence_band_top_eV": 0.0, "conduction_band_bottom_eV": 0.39}, "HSE06": {"valence_band_top_eV": -0.14, "conduction_band_bottom_eV": 0.62}}, "host_static_permittivity_in_r²SCAN_principal_values": [17.6, 17.6, 17.6], "r²SCAN": {"moments_and_shares": "within VASP's atomic spheres", "by_charge": {"+1": {"no_atom_moved_in_this_functional": true, "nearest_atoms_Å": {"Ge": [2.59, 2.59, 2.61, 2.61, 2.87, 2.87, 2.88, 2.88, 2.88, 2.89]}, "largest_move_of_a_host_atom_Å": 0.16, "the_cell's_moment_μB": 0, "highest_filled_orbital": {"eV": -0.25, "percent_on_the_guest": 0}, "lowest_empty_orbital": {"eV": 1.01, "percent_on_the_guest": 0}}}}, "HSE06": {"moments_and_shares": "Hirshfeld's and Voronoi's, in our DFT code", "by_charge": {"+1": {"no_atom_moved_in_this_functional": true, "nearest_atoms_Å": {"Ge": [2.59, 2.59, 2.61, 2.61, 2.87, 2.87, 2.88, 2.88, 2.88, 2.89]}, "largest_move_of_a_host_atom_Å": 0.16, "the_cell's_moment_μB": 0, "highest_filled_orbital": {"eV": -0.33, "percent_on_the_guest": 0}, "lowest_empty_orbital": {"eV": 1.39, "percent_on_the_guest": 1}}}}, "DD-RSH-CAM": {"moments_and_shares": "Hirshfeld's and Voronoi's, in our DFT code", "by_charge": {"+1": {"no_atom_moved_in_this_functional": true, "nearest_atoms_Å": {"Ge": [2.59, 2.59, 2.61, 2.61, 2.87, 2.87, 2.88, 2.88, 2.88, 2.89]}, "largest_move_of_a_host_atom_Å": 0.16, "the_cell's_moment_μB": 0, "highest_filled_orbital": {"eV": -0.29, "percent_on_the_guest": 0}, "lowest_empty_orbital": {"eV": 1.26, "percent_on_the_guest": 2}}}}}, "structure": {"host": {"relaxed_in": "r²SCAN", "relaxed_by": "our DFT code", "origin_choice": 2, "cell": {"a": 5.676}, "sites": [["Ge", "8a", 0.125, 0.125, 0.125]], "starting_structure": "a measured one from the Crystallography Open Database"}, "defect_in_r²SCAN": {"supercell_vectors_Å": [[8.515, -8.515, 0.0], [8.515, 0.0, 8.515], [0.0, -8.515, 8.515]], "the_16_nearest_atoms_from_the_guest_by_charge_Å": {"+1": [["Ge", -1.49, 1.49, 1.5], ["Ge", 1.49, -1.49, 1.5], ["Ge", -1.51, -1.51, -1.5], ["Ge", 1.52, 1.51, -1.5], ["Ge", 0.0, -0.01, -2.87], ["Ge", 0.01, 2.87, 0.0], ["Ge", -2.88, -0.01, 0.0], ["Ge", -0.01, -2.88, 0.0], ["Ge", 2.88, 0.01, 0.0], ["Ge", 0.0, 0.0, 2.89], ["Ge", -1.42, 1.42, -4.25], ["Ge", -1.42, 4.26, -1.41], ["Ge", 1.43, -1.43, -4.25], ["Ge", -4.26, 1.42, -1.41], ["Ge", 1.43, -4.27, -1.41], ["Ge", 4.27, -1.43, -1.41]]}}}, "notes": {"on all the methods": ["Charges from +1 to −1 were calculated, in a supercell of 54 atoms whose images lie 12.0 Å apart. There, at one mean-value k-point, away from Γ, VASP relaxed eleven defect structures with PBEsol, and then, with r²SCAN, the best at each charge that the defect held. A relaxation stops, often at its first step in the second functional, once it is predicted to gain under 4 meV more in the first or 8 meV in the second (16 after its first step), and that gain is counted. One that runs out of steps may have up to 50 meV left. The size correction (after Kumagai and Oba) uses a static permittivity of 17.6. Across a direct gap of only 0.35 eV that permittivity may be too large, and so the correction too small. Of the structures in PBEsol, 4 began from random places, at a charge of +1. Where PBEsol left other forms near the best there, the lowest few were relaxed in r²SCAN too. Last, one in PBEsol began from the best structure of a nearby charge. That stage found no clearly lower state that is counted.", "At a charge of +1, it has 10 Ge at 2.59 to 2.89 Å.", "Only its likeliest places and some random ones were calculated, so a lower one may have been missed.", "A guest that takes a host atom's site, and leaves that atom between the others, can count as this defect too, but the search often misses such forms. The values aren't compared with those of the two as separate defects, which may cost less.", "With so narrow a gap in r²SCAN the bands are far from parabolic, so the band mass is rough, and so is a shallow level's depth.", "Only the nearest neighbours are listed, so longer bonds may be left out.", "Every value leaves out spin–orbit coupling, which in r²SCAN narrows the host's gap by 0.09 eV (26%).", "The host was relaxed with its symmetry kept. On a coarser k-mesh that both codes took, VASP's gap with the supercell's PAW files differs from our DFT code's in HSE06 by −0.033 eV (−4.3%), and in DD-RSH-CAM by −0.028 eV (−4.0%).", "DD-RSH-CAM's share of exact exchange comes from the electronic permittivity in r²SCAN, and wasn't made self-consistent. Fitted to the screening in the random-phase approximation on r²SCAN's bands, its inverse range is 1.20 Å⁻¹.", "On r²SCAN's lattice Ge's conduction-band bottom lies at Γ in r²SCAN, and in HSE06 the valleys at Γ and L are level to within 0.01 eV. A shallow donor's estimate takes the mass at Γ, which is much lighter, so it is too shallow.", "The search can still miss a lower structure. In 91 settled defects of a random sample, twelve further random starting structures at each charge that they held lowered the least energy at some Fermi level by over 0.1 eV in 11, in r²SCAN's first supercell. The median of those falls was 0.4 eV (17% of the gap), and the largest 1.9 eV. Counting unstable charges too, 27 of 424 states fell by over 0.1 eV. This record's values include no such further random structures.", "To scale any error here, 0.1 eV is 13% of this crystal's gap in HSE06. The tests and other runs of ours that the methods' notes cite mostly used earlier builds of the programs."], "on r²SCAN": ["Aligned by the mean electrostatic potential, HSE06's valence-band top lies 0.14 eV below r²SCAN's, and its conduction-band bottom 0.23 eV above r²SCAN's, whose gap is 0.39 eV with the supercell's settings. Unless it is said below, a deep level stays put while those edges move, so its depth changes by that edge's shift.", "With r²SCAN, VASP also relaxed the states that are stable or nearly so in a larger supercell, of 128 atoms whose images lie 16.1 Å apart, and corrected them likewise. That changed their energies by −0.02 eV at +1. In that cell they and the perfect crystal were last relaxed with four k-points in place of one, which by itself changed their energies by up to 0.01 eV. The results include those changes, while the structures are the first cell's. Any other charge takes the change of the nearest one that was repeated. Counting from the valence-band top, the first cell alone gave (+1/0) shallow, under 0.01 eV from the conduction-band bottom by a hydrogen-like model.", "The level (+1/0) is shallow: no deeper state of its electron was found by a search that began in PBEsol, and a hydrogen-like model with a calculated band mass of 0.047 free-electron masses binds it by under 0.01 eV.", "From its element at 0 K, whatever else that would form, it costs 0.42 eV less.", "With the Fermi level at the valence-band top, the formation energy is 4.77 eV at a charge of −1. By these runs that charge is never stable, and in a larger cell the defect may not keep it.", "The chemical potentials rest on energies at 0 K in r²SCAN, by our DFT code, of the elements, the host and any competing phases, each relaxed within its symmetry and searched for lower magnetic states in small cells. Those phases were picked from lists of known and predicted crystals by earlier calculations and learned potentials' estimates, so one may have been missed. Unmeasured cells that seem to be only the host with a little of the guest weren't counted."], "on HSE06": ["Our DFT code then relaxed the perfect cell and three of the defect's structures in HSE06, on the same lattice. The perfect cell's atoms hardly moved. The valence-band top is the perfect cell's highest level, moved by HSE06's step from its k-point to the true top, and the gap of 0.8 eV is HSE06's by our DFT code.", "At each structure's end our DFT code searched for a lower electronic state, with the net spin free. The atoms were held in that search, so it can miss a state that is lower only once they have moved. For the states that count it found none more than 0.03 eV lower.", "With r²SCAN, VASP also relaxed the states that are stable or nearly so in a larger supercell, of 128 atoms whose images lie 16.1 Å apart, and corrected them likewise. That changed their energies by −0.02 eV at +1. In that cell they and the perfect crystal were last relaxed with four k-points in place of one, which by itself changed their energies by up to 0.01 eV. HSE06 wasn't run in that cell, and its energies at those charges are given the same changes. Any other charge takes the change of the nearest one that was repeated.", "As the Fermi level rises through the gap, the defect's charge goes from +1 to 0. (+1/0) is shallow: no deeper state of its electron was found, and a hydrogen-like model with a calculated band mass of 0.047 free-electron masses binds it by under 0.01 eV. No negative state was found to be stable in the gap.", "Counting from the valence-band top, the study from r²SCAN's energies, in the same gap, has (+1/0) shallow, under 0.01 eV from the conduction-band bottom by a hydrogen-like model.", "In HSE06 some of the charge is in a band at a charge of 0 and −1, so those are left out.", "The defect's own relaxation in HSE06 gained 0.00 eV at +1.", "These further numbers aren't settled. A state at a charge of 0 isn't counted, since some of the charge is in a band. If it is counted, then by HSE06's own states, at +1, 0 and −1, (+1/0) lies 0.43 eV inside the conduction band. The energy of so spread an electron depends on the cell. At its one k-point, the perfect crystal's lowest empty level lies 0.69 eV above the conduction-band bottom, and the electron gains up to 0.11 eV by exchange with itself.", "A shallow level's depth isn't the hybrid's own, since the model takes the mass and permittivity that the study in r²SCAN used."], "on DD-RSH-CAM": ["Our DFT code then relaxed the perfect cell and three of the defect's structures in DD-RSH-CAM, on the same lattice. The perfect cell's atoms hardly moved. The valence-band top is the perfect cell's highest level, moved by DD-RSH-CAM's step from its k-point to the true top, and the gap of 0.7 eV is DD-RSH-CAM's by our DFT code. DD-RSH-CAM's share of exact exchange falls from 100% at short range to 6% at long range, which is the inverse of the crystal's electronic permittivity, and is half way between at 0.4 Å.", "At each structure's end our DFT code searched for a lower electronic state, with the net spin free. The atoms were held in that search, so it can miss a state that is lower only once they have moved. For the states that count it found none more than 0.03 eV lower.", "With r²SCAN, VASP also relaxed the states that are stable or nearly so in a larger supercell, of 128 atoms whose images lie 16.1 Å apart, and corrected them likewise. That changed their energies by −0.02 eV at +1. In that cell they and the perfect crystal were last relaxed with four k-points in place of one, which by itself changed their energies by up to 0.01 eV. DD-RSH-CAM wasn't run in that cell, and its energies at those charges are given the same changes. Any other charge takes the change of the nearest one that was repeated.", "As the Fermi level rises through the gap, the defect's charge goes from +1 to 0. (+1/0) is shallow: no deeper state of its electron was found, and a hydrogen-like model with a calculated band mass of 0.047 free-electron masses binds it by under 0.01 eV. No negative state was found to be stable in the gap.", "Counting from the valence-band top, the study from r²SCAN's energies, in HSE06's gap of 0.8 eV, has (+1/0) shallow, under 0.01 eV from the conduction-band bottom by a hydrogen-like model.", "In DD-RSH-CAM some of the charge is in a band at a charge of 0 and −1, so those are left out.", "The defect's own relaxation in DD-RSH-CAM gained 0.00 eV at +1.", "These further numbers aren't settled. A state at a charge of 0 isn't counted, since some of the charge is in a band. If it is counted, then by DD-RSH-CAM's own states, at +1, 0 and −1, (+1/0) lies 0.33 eV inside the conduction band. The energy of so spread an electron depends on the cell. At its one k-point, the perfect crystal's lowest empty level lies 0.61 eV above the conduction-band bottom, and the electron gains up to 0.10 eV by exchange with itself.", "A shallow level's depth isn't the hybrid's own, since the model takes the mass and permittivity that the study in r²SCAN used."]}, "run_times": ["HSE06 single point, with a search for lower states, in our DFT code (54 atoms): 10 s on one H200.", "HSE06 relaxation, with a search for lower states, in our DFT code, 2 runs (54 to 55 atoms): 12 to 34 s each on one H200.", "HSE06 band edges of the host in our DFT code (2 atoms): 6 s on 16 vCPUs (AMD EPYC).", "HSE06 relaxation, with a search for lower states, in our DFT code, 2 runs (55 atoms): 17 to 18 s each on one H100.", "DD-RSH-CAM single point, with a search for lower states, in our DFT code (54 atoms): 21 s on one H200.", "DD-RSH-CAM relaxation, with a search for lower states, in our DFT code, 3 runs (54 to 55 atoms): 12 to 38 s each on one H200.", "DD-RSH-CAM band edges of the host in our DFT code (2 atoms): 5 s on 16 vCPUs (AMD EPYC).", "DD-RSH-CAM relaxation, with a search for lower states, in our DFT code (55 atoms): 23 s on one H100.", "HSE06 single point of a reference in our DFT code (1 atoms): 14 s on 8 vCPUs (AMD EPYC).", "r²SCAN single point, with a search for lower states, in our DFT code, 2 runs (54 to 55 atoms): 26 to 68 s each on 8 vCPUs (AMD EPYC).", "r²SCAN single point of a reference in our DFT code (1 atoms): 6 s on 8 vCPUs (AMD EPYC)."]}